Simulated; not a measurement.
{"formula": "Sr3Ga2Al2", "space_group": "C2/m", "property": "orbital make-up of the electronic states", "method": {"name": "r²SCAN, with Löwdin's projections of the states", "program": "our DFT code", "known_error": "In our tests on 61 crystals, our DFT code and VASP agreed within 0.05 eV on a centre and 1 point on a share nine times in ten, but another choice of orbitals often changes a share by 10 to 60% of itself, and typically moves a centre by 0.1 eV, or by 0.3 for an early metal's d and 0.7 for a metal's p."}, "notes": ["Our DFT code projects the states on free atoms' orbitals, made orthogonal by Löwdin's method, and our own script averages over energy, so counts and shares are approximate.", "A shell's centre is the mean energy of the middle 80% of its filled states, over all its element's atoms, and its marks are the means around their 10% and 90% points. Its count includes its share of the bonds, so a formally empty shell has one too.", "Energies are from the Fermi level, and states are counted down to −17 eV. A shell may have gaps between its marks, so its centre is a mean and needn't be a level. Weight in a distant band can pull a mark far out, and the centre too.", "Densities of states are of both spins, and are converged to about 5%, except beside narrow peaks and in dips. Those at the Fermi level are averaged over about 0.1 eV, so beside a steep edge they take in its tail.", "The rest of the states lies in shells that aren't named, such as most elements' outer s, or in no orbital, as between the atoms. Most metals' empty p shells aren't projected on, so their neighbours' counts and shares take in part of that weight.", "The empty d shell of Sr is projected on for the shares, and not for the counts.", "The d shell of Sr is wide enough to take in part of the neighbours' states, so its weight at the Fermi level can be too high."], "values": {"filled_shells": {"Ga 4s": {"electrons_per_atom": 1.4, "centre_eV": -5.77, "lower_mark_eV": -7.3, "upper_mark_eV": -2.6}, "Ga 4p": {"electrons_per_atom": 2.7, "centre_eV": -1.3, "lower_mark_eV": -4.1, "upper_mark_eV": -0.2}, "Al 3p": {"electrons_per_atom": 2.7, "centre_eV": -1.95, "lower_mark_eV": -5.6, "upper_mark_eV": -0.4}}, "states_at_the_fermi_level_per_eV_per_atom": 0.47, "mean_states_per_eV_per_atom_in_ranges_from_the_fermi_level": {"−1.5 to 0 eV": 0.68, "−0.3 to 0 eV": 0.63, "0 to 0.3 eV": 0.43, "0 to 1.5 eV": 0.53}, "shares_at_the_fermi_level_percent": {"Ga 4p": 40, "Sr 4d": 36, "Al 3p": 18, "Ga 4s": 1, "the rest": 5}, "states_at_the_fermi_level_per_eV_per_atom_of_its_element": {"Sr 4d": 0.39, "Ga 4s": 0.02, "Ga 4p": 0.65, "Al 3p": 0.3}}, "structure": {"cell": {"a": 12.093, "b": 4.451, "c": 8.628, "beta": 115.77}, "sites": [["Sr", "2a", 0, 0, 0], ["Sr", "4i", 0.1888, 0, 0.6355], ["Ga", "4i", 0.4835, 0, 0.6571], ["Al", "4i", 0.3061, 0, 0.0708]], "relaxed_in": "r²SCAN", "starting_structure": "a calculated one from the Alexandria database"}, "ground_state": {"method": "r²SCAN", "program": "our DFT code", "energy_above_hull_meV_per_atom": 63, "magnetic_order": "none"}, "notes_on_the_results": {"notes": ["Within 1.5 eV of the Fermi level the density of states, per eV and atom and averaged over about 0.1 eV, is highest (0.92) at −0.70 eV. It stays above half of that from −2.12 to +0.03 eV, which reaches beyond those 1.5 eV. Within 1.5 eV of the Fermi level it is lowest (0.42) at +0.25 eV."]}, "run_times": {"this_property": ["Our DFT code, r²SCAN single point with density of states, 2 runs (7 atoms, 9×9×9 k-mesh, 17×17×17 k-mesh for the density of states): 63 to 72 s each on 16 vCPUs (AMD EPYC).", "Of these, the runs added for the analysis of the shells (methods run: r²SCAN) used 17 vCPU-minutes.", "Of these, the runs added for the analysis of the Fermi level (methods run: r²SCAN) used 19 vCPU-minutes.", "A calculation may also rest on runs that weren't added for it."]}}